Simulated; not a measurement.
{"formula": "MgFe6Sn6", "space_group": "P6/mmm", "property": "plasma frequency and Fermi velocity", "method": {"name": "r²SCAN", "program": "The DFT code and BoltzTraP2 26.3.1", "known_error": "In our tests on 28 metals, its plasma frequencies missed the measured ones by 13% in the median and were mostly too high, most of all in the magnets Fe and FeSn, at 1.7 and 2.6 times the measured."}, "notes": ["BoltzTraP2 interpolated the bands from 3255 irreducible k-points. The sums over the Fermi surface are at 300 K, without spin–orbit coupling. The plasma frequency is Drude's, unscreened. All electrons are taken to have one mean free path λ, which isn't calculated. Correlations that make electrons heavier are left out.", "These are the figures of the magnetic order that is given, and can change much with that order.", "The remaining notes are on the crystal's structure and ground state.", "r²SCAN puts the magnetic metals Cr, Fe and Co too low in energy beside many of their compounds, so one that has been made can seem unstable, most of all where that element is among its competing phases. r²SCAN puts grey tin, the reference for Sn, about 0.1 eV per atom too far below white tin, the metal (against the real difference in Mehl et al., arXiv:2010.07168). So a metal's formation energy can be about 0.1 eV too high for each Sn atom, as our fit to measured intermetallics also finds, with a wide scatter. That changes its energy above the hull only where elemental Sn is a competing phase.", "r²SCAN can give a metal moments that are too large, or that the real one lacks, and can choose the wrong order."], "values": {"plasma_frequency_eV": 1.9, "rms_fermi_velocity_1e5_m_per_s": 3.38, "resistivity_times_mean_free_path_1e-16_ohm_m2": 50.8, "lowest_plasma_frequency_eV": 1.69, "highest_plasma_frequency_eV": 1.99, "resistivity_times_mean_free_path_along_best_axis_1e-16_ohm_m2": 42.6, "resistivity_times_mean_free_path_along_worst_axis_1e-16_ohm_m2": 83.1}, "structure": {"cell": {"a": 5.376, "c": 8.922}, "sites": [["Mg", "1a", 0, 0, 0], ["Fe", "6i", 0.5, 0, 0.2469], ["Sn", "2c", "1/3", "2/3", 0], ["Sn", "2d", "1/3", "2/3", 0.5], ["Sn", "2e", 0, 0, 0.3307]], "relaxed_in": "r²SCAN", "starting_structure": "a guess, made by putting other elements into another crystal's structure, and relaxing or resizing it with learned potentials"}, "ground_state": {"method": "r²SCAN", "program": "dft", "energy_above_hull_meV_per_atom": 97, "magnetic_order": "antiferromagnetic"}, "notes_on_the_results": {"notes": ["The plasma frequency is 1.99 eV in the ab plane and 1.69 along c, with a root mean square of 1.90. On their own k-mesh, these sums have 0.21 states per eV and atom at the Fermi level.", "The resistivity times λ is 42.6 × 10⁻¹⁶ Ω m² in the ab plane and 83.1 along c, with a harmonic mean of 50.8."]}, "run_times": {"this_property": ["r²SCAN single point with band energies, 17 runs (13 atoms, 486 k-points, spin-polarised): from 33 s (bands at 48 k-points) to 94 s (bands at 627 k-points) on 16 vCPUs (AMD EPYC), summing to 21 min.", "BoltzTraP2, band interpolation and Boltzmann transport, 5 runs (13 atoms, 10 bands): from 4 s (48 irreducible k-points) to 22 s (1,254 irreducible k-points) on 4 vCPUs (AMD EPYC), summing to 41 s.", "BoltzTraP2, band interpolation and Boltzmann transport (13 atoms, 10 bands, 3,255 irreducible k-points): 98 s on 32 vCPUs (AMD EPYC).", "Together these used 6.5 vCPU-hours."]}}